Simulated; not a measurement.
{"formula": "Ti4Zn5Ga2", "space_group": "P2/m", "property": "magnetic ordering temperature, exchange couplings and magnons", "method": {"name": "r²SCAN linear response, with a classical Monte Carlo", "program": "The DFT code and UppASD 6.0.2"}, "notes": ["The spins are turned slightly, with all the electrons free to relax, and the energy is mapped on E = −Σ J e·e over pairs of unit vectors, so a positive J favours parallel spins.", "The model leaves out anisotropy, which can hold a collinear order against a small gain.", "The Curie–Weiss temperature is much rougher than an ordering temperature, and can have the wrong sign where couplings compete.", "A coupling's neighbours are the number of such pairs that an atom of its first site has, on average.", "An element's sites are numbered as they come in the structure.", "The remaining notes are on the crystal's structure and ground state.", "r²SCAN can give a metal moments that are too large, or that the real one lacks, and can choose the wrong order."], "caution": "Some of these results are doubtful; see the notes after them.", "values": {"curie_temperature_K": null, "mean_field_temperature_K": null, "curie_weiss_temperature_K": 127, "model_keeps_the_order": false, "magnon_bandwidth_meV": null, "mean_spins_with_what_they_induce_μB": {"Ti1": 0.47, "Ti2": 0.96}, "chief_couplings": [{"pair": "Ti2–Ti2", "distance_Å": 2.77, "neighbours": 1, "spins": "parallel", "J_meV": 43.8}, {"pair": "Ti2–Ti2", "distance_Å": 2.86, "neighbours": 2, "spins": "parallel", "J_meV": 15.7}, {"pair": "Ti2–Ti2", "distance_Å": 3.98, "neighbours": 2, "spins": "parallel", "J_meV": -8.2}, {"pair": "Ti1–Ti1", "distance_Å": 2.87, "neighbours": 1, "spins": "parallel", "J_meV": 16.5}, {"pair": "Ti1–Ti1", "distance_Å": 2.87, "neighbours": 2, "spins": "parallel", "J_meV": -6.2}, {"pair": "Ti1–Ti1", "distance_Å": 4.05, "neighbours": 2, "spins": "parallel", "J_meV": -8.5}, {"pair": "Ti1–Ti2", "distance_Å": 4.09, "neighbours": 1, "spins": "opposed", "J_meV": -6.2}, {"pair": "Ti1–Ti2", "distance_Å": 4.15, "neighbours": 1, "spins": "opposed", "J_meV": -4.2}, {"pair": "Ti1–Ti2", "distance_Å": 4.99, "neighbours": 2, "spins": "opposed", "J_meV": -2.4}, {"pair": "Ti1–Ti2", "distance_Å": 4.99, "neighbours": 1, "spins": "opposed", "J_meV": 1.3}]}, "structure": {"cell": {"a": 6.744, "b": 2.861, "c": 8.814, "beta": 93.83}, "sites": [["Ti", "2m", 0.206, 0, 0.5534], ["Ti", "2m", 0.354, 0, 0.1036], ["Zn", "1b", 0, 0.5, 0], ["Zn", "2n", 0.0695, 0.5, 0.2889], ["Zn", "2n", 0.2943, 0.5, 0.8312], ["Ga", "2n", 0.443, 0.5, 0.3625]], "relaxed_in": "r²SCAN", "starting_structure": "a calculated one from the Alexandria database"}, "ground_state": {"method": "r²SCAN", "program": "dft", "energy_above_hull_meV_per_atom": 109, "magnetic_order": "ferromagnetic", "kind_of_order_is_decided_in_this_method": false}, "notes_on_the_results": {"notes": ["In this calculation it is a metal.", "All of one atom's couplings add up to: Ti1 +1.55, Ti2 +79.5 meV. In such a sum each counts as positive where it favours this order. The model fades them out between 12 and 24 Å, and each sum is of the faded ones, though the chief couplings are given whole. In the model, parallel spins lie 17 meV per spin above this order, with the structure held.", "Cooled in UppASD, the model ends in a spiral or canted state, 17 meV per spin below this order. That gain is 45.4% of the cooled state's energy. In that state the Ti1–Ti1 pairs at 2.87 Å that are parallel in this order have a mean cosine of −0.33, and the Ti1–Ti1 pairs at 4.05 Å that are parallel in this order have a mean cosine of −0.99.", "In a classical Monte Carlo (UppASD) the cooled state orders at 223 K, against 305 K in mean field. Since that state isn't the collinear order that was calculated, neither of its temperatures is given as a value. Couplings from small turns may not hold so far from the calculated order, so they suggest only that turning some spins would lower it. Moments this small change their size as they turn, which the model leaves out, so the temperatures may be wrong by a factor of two or more. In a ferrimagnet the Curie–Weiss temperature describes only the susceptibility far above the transition, and says little about the transition itself.", "The response is on a k-mesh of 576 points, with a smearing of 0.1 eV.", "A metal's distant couplings converge slowly. In our test on 142 metals of up to 16 atoms, by the force theorem, a k-mesh 1.5 times as fine, with the couplings faded out by 36 Å, changed the mean-field temperature by a median 1%. It changed those stiffnesses and magnon speeds that we would give as values by a median 3%, and one in ten by over 14%, and it reversed the order's stability against small turns in 9 of the metals.", "The remaining notes are on the crystal's structure and ground state.", "The magnetic order is undecided, since the lowest states are too close to rank with confidence."]}, "run_times": {"this_property": ["r²SCAN single point (11 atoms, 84 k-points, spin-polarised, light settings): 8 s on 4 vCPUs (AMD EPYC).", "r²SCAN single point with exchange couplings (11 atoms, 576 k-points, spin-polarised): 23 min on 16 vCPUs (Intel Xeon).", "UppASD, classical Heisenberg Monte Carlo temperature scan with the model's ground state (4 spins and 2,736 couplings per cell, supercells of some thousands of spins): 7.0 min on 4 vCPUs (AMD EPYC).", "Together these used 6.6 vCPU-hours."]}}